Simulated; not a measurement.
{"formula": "C6H10O3", "space_group": "C2/c", "property": "electric field gradients and quadrupole couplings", "method": {"name": "r²SCAN+rVV10", "program": "dft", "known_error": "In our tests on 74 crystals, 83 quadrupole couplings of various elements lay typically 10% from the measured ones, and within 25% four times in five, though small ones can be far off."}, "notes": ["The gradients are for atoms at rest. Vzz is the tensor's principal value of largest size. A coupling is the size of eQVzz/h, for the isotope's tabulated quadrupole moment Q (Stone, IAEA, INDC(NDS)-0833, 2021). A site's number counts its element's sites in the structure's order.", "Our tests had no ²H. Where water or a CH₃, NH₃ or NH₄ group turns, a measured coupling is an average, and can be far smaller.", "The remaining notes are on the crystal's structure and ground state.", "In a crystal of molecules, the gap in r²SCAN+rVV10 was typically 35 to 45% narrower than by G₀W₀ in our tests."], "caution": "Some of these results are doubtful; see the notes after them.", "structure": {"cell": {"a": 16.516, "b": 5.913, "c": 12.299, "beta": 101.62}, "sites": [["C", "8f", 0.0842, 0.2101, 0.1572], ["C", "8f", 0.0941, 0.335, 0.9616], ["C", "8f", 0.1251, 0.0222, 0.2358], ["C", "8f", 0.1364, 0.2248, 0.0674], ["C", "8f", 0.1566, -0.0254, 0.0514], ["C", "8f", 0.1811, 0.1091, 0.6714], ["H", "8f", 0.0211, 0.1617, 0.1176], ["H", "8f", 0.041, 0.4802, 0.6706], ["H", "8f", 0.0781, 0.0851, 0.7603], ["H", "8f", 0.1008, 0.1116, 0.5082], ["H", "8f", 0.115, 0.5175, 0.8402], ["H", "8f", 0.1609, 0.0987, 0.3112], ["H", "8f", 0.1746, 0.2918, 0.6776], ["H", "8f", 0.1939, 0.3156, 0.1005], ["H", "8f", 0.2055, 0.048, 0.5046], ["H", "8f", 0.2459, 0.0665, 0.7037], ["O", "8f", 0.0209, 0.3033, 0.9197], ["O", "8f", 0.0817, 0.4175, 0.2152], ["O", "8f", 0.1435, 0.4626, 0.9161]], "relaxed_in": "r²SCAN+rVV10", "starting_structure": "a measured one from the Crystallography Open Database"}, "values": {"sites": {"C1": {"Vzz_1e21_V_per_m2": 3.74, "asymmetry": 0.38}, "C2": {"Vzz_1e21_V_per_m2": 4.09, "asymmetry": 0.85}, "C3": {"Vzz_1e21_V_per_m2": 0.74, "asymmetry": 0.96}, "C4": {"Vzz_1e21_V_per_m2": 0.67, "asymmetry": 0.64}, "C5": {"Vzz_1e21_V_per_m2": 1.35, "asymmetry": 0.52}, "C6": {"Vzz_1e21_V_per_m2": 0.91, "asymmetry": 0.94}, "H1": {"Vzz_1e21_V_per_m2": 2.62, "asymmetry": 0.06, "isotope": "2H", "quadrupole_coupling_size_MHz": 0.181, "highest_NQR_line_MHz": 0.138}, "H2": {"Vzz_1e21_V_per_m2": 3.12, "asymmetry": 0.18, "isotope": "2H", "quadrupole_coupling_size_MHz": 0.216, "highest_NQR_line_MHz": 0.171}, "H3": {"Vzz_1e21_V_per_m2": 2.77, "asymmetry": 0.03, "isotope": "2H", "quadrupole_coupling_size_MHz": 0.192, "highest_NQR_line_MHz": 0.145}, "H4": {"Vzz_1e21_V_per_m2": 2.72, "asymmetry": 0.03, "isotope": "2H", "quadrupole_coupling_size_MHz": 0.188, "highest_NQR_line_MHz": 0.142}, "H5": {"Vzz_1e21_V_per_m2": 2.36, "asymmetry": 0.14, "isotope": "2H", "quadrupole_coupling_size_MHz": 0.163, "highest_NQR_line_MHz": 0.128}, "H6": {"Vzz_1e21_V_per_m2": 2.77, "asymmetry": 0.03, "isotope": "2H", "quadrupole_coupling_size_MHz": 0.191, "highest_NQR_line_MHz": 0.145}, "H7": {"Vzz_1e21_V_per_m2": 2.78, "asymmetry": 0.01, "isotope": "2H", "quadrupole_coupling_size_MHz": 0.192, "highest_NQR_line_MHz": 0.144}, "H8": {"Vzz_1e21_V_per_m2": 2.68, "asymmetry": 0.04, "isotope": "2H", "quadrupole_coupling_size_MHz": 0.185, "highest_NQR_line_MHz": 0.141}, "H9": {"Vzz_1e21_V_per_m2": 2.8, "asymmetry": 0.02, "isotope": "2H", "quadrupole_coupling_size_MHz": 0.194, "highest_NQR_line_MHz": 0.146}, "H10": {"Vzz_1e21_V_per_m2": 2.76, "asymmetry": 0.02, "isotope": "2H", "quadrupole_coupling_size_MHz": 0.191, "highest_NQR_line_MHz": 0.144}, "O1": {"Vzz_1e21_V_per_m2": -13.5, "asymmetry": 0.28, "Vzz_axis": "at 88° to its shortest bond (to C)", "isotope": "17O", "quadrupole_coupling_size_MHz": 8.33, "highest_NQR_line_MHz": 2.46}, "O2": {"Vzz_1e21_V_per_m2": -16.7, "asymmetry": 0.82, "Vzz_axis": "at 88° to the line to its nearest atom, an H", "isotope": "17O", "quadrupole_coupling_size_MHz": 10.3, "highest_NQR_line_MHz": 2.81}, "O3": {"Vzz_1e21_V_per_m2": 12.2, "asymmetry": 0.13, "Vzz_axis": "at 45° to the line to its nearest atom, an H", "isotope": "17O", "quadrupole_coupling_size_MHz": 7.58, "highest_NQR_line_MHz": 2.27}}}, "ground_state": {"method": "r²SCAN+rVV10", "program": "dft", "energy_above_hull_meV_per_atom": 120, "magnetic_order": "none"}, "notes_on_the_results": {"notes": ["By Löwdin's projections, O1's p orbital along the axis of Vzz holds 1.81 electrons, and the two across it 1.49 each on average; O2's p orbital along the axis of Vzz holds 1.92 electrons, and the two across it 1.49 each on average; O3's p orbital along the axis of Vzz holds 1.36 electrons, and the two across it 1.73 each on average. These counts move charge from anions to cations, so they compare only between sites with like neighbours, and to about 0.03 electron. In our tests such counts followed large changes of a gradient, but not always those of about 10%.", "Where the asymmetry is near 1, Vzz's sign and axis say little.", "The remaining notes are on the crystal's structure and ground state.", "Its volume ends 10% smaller than in the measured structure from which it began. The calculation leaves out thermal and zero-point expansion."]}, "run_times": {"this_property": ["r²SCAN+rVV10 single point with electric field gradients (76 atoms, 81 k-points): 38 s on 16 vCPUs (Intel Xeon).", "r²SCAN+rVV10 single point (76 atoms, 81 k-points): 48 s on 16 vCPUs (Intel Xeon).", "Together these used 23 vCPU-minutes."]}}